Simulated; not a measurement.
{"formula": "Pd2InS3", "space_group": "P-3m1", "property": "relaxed structure and formation energy", "method": {"name": "r²SCAN", "program": "dft", "known_error": "On compounds other than oxides and halides in our tests, it missed measured formation enthalpies by 0.06 eV per atom and volumes by 1.6% on average. Its competing phases and elements may have used any of our builds. Put on one zero, their energies agreed within 0.13 meV per atom in nine of ten, but about one magnetic run in fifty ended in another state."}, "notes": ["A learned potential took the relaxation's first steps, and DFT finished it. No distortion of lower symmetry was looked for, except any that an order of spins or orbitals brings, so the crystal may be unstable against one.", "The hull is built from a list of measured and predicted phases of these elements, in the same method. Most of those were relaxed by a learned potential and then loosely by DFT, which in a few left the potential's cell as it was.", "In our tests the cohesive energies of 22 transition metals missed by 0.4 eV per atom on average, and a compound carries its elements' errors in proportion.", "The states at the Fermi level are averaged over about 0.1 eV.", "A label such as Pd1 counts that element's sites, in the structure's order.", "Our list of phases has no other structure of this formula, so none was compared."], "structure": {"cell": {"a": 7.191, "c": 5.098}, "sites": [["Pd", "1a", 0, 0, 0], ["Pd", "3e", 0.5, 0, 0], ["In", "2d", "1/3", "2/3", 0.3901], ["S", "6i", 0.1739, 0.8261, 0.7617]], "relaxed_in": "r²SCAN", "before_relaxation": {"source": "a calculated one from the Open Quantum Materials Database", "space_group": "P-3m1", "cell": {"a": 7.249, "c": 5.153}, "sites": [["Pd", "1a", 0, 0, 0], ["Pd", "3e", 0.5, 0, 0], ["In", "2d", "1/3", "2/3", 0.3906], ["S", "6i", 0.1731, 0.8269, 0.7656]]}}, "values": {"formation_energy_eV_per_atom": -0.456, "energy_above_hull_meV_per_atom": 125, "cohesive_energy_eV_per_atom": 3.7, "band_gap_eV": 0.0, "states_at_fermi_level_per_eV_per_atom": 0.39, "unenhanced_sommerfeld_coefficient_mJ_per_K2_per_mol_of_atoms": 0.92, "density_g_per_cm3": 6.16, "volume_Å3_per_atom": 19.03, "magnetic_order": "none", "dimensions_of_bonding": 3, "is_polar": false, "nearest_neighbours_Å": {"Pd–S": 2.37, "In–S": 2.74}, "neighbours": {"Pd1": "6 S at 2.48 Å [PdS₆ octahedron, angles 82 to 98°]", "Pd2": "4 S at 2.37 Å and 2 In at 2.87 Å [PdS₄ square, angles 87 to 93°]", "In": "3 S at 2.74 Å and 3 Pd at 2.87 Å", "S": "3 Pd (2 at 2.37 and 1 at 2.48 Å) and 1 In at 2.74 Å"}, "shortest_distances_of_other_pairs_Å": {"Pd–Pd": 3.6}, "lowest_mixture_of_other_formulas": [{"formula": "PdS", "space_group": "P4_2/m", "share_of_atoms": 0.571, "formation_energy_eV_per_atom": -0.467, "structure_is_from": "the Materials Project"}, {"formula": "In2S3", "space_group": "I4_1/amd", "share_of_atoms": 0.357, "formation_energy_eV_per_atom": -0.767, "structure_is_from": "the Materials Project"}, {"formula": "Pd2In", "space_group": "Pnma", "share_of_atoms": 0.071, "formation_energy_eV_per_atom": -0.566, "structure_is_from": "the Materials Project"}], "energy_above_that_mixture_meV_per_atom": 125}, "notes_on_the_results": {"notes": ["Through its 6 S, Pd1 shares edges with 6 Pd, and corners with 6 In. Through its 4 S, Pd2 shares edges with 2 Pd and 2 In, and corners with 4 Pd (Pd–S–Pd 99°). Through its 3 S, In shares edges with 3 Pd, and corners with 3 Pd.", "The formation energy is relative to fcc Pd (ferromagnetic in r²SCAN, unlike the real metal; the moments lower that metal by about 10 meV per Pd atom), tetragonal In and orthorhombic S₈.", "No lower state came from starting with parallel or opposed spins."]}, "run_times": {"relaxation_and_ground_state": ["The learned potential PET-MAD, first guess at the structure, which DFT may not use (12 atoms): 15 s on 4 vCPUs (Intel Xeon).", "r²SCAN single point, 9 runs (12 atoms): from 8 s (175 k-points, light settings) to 21 s (480 k-points) on 4 vCPUs (AMD EPYC), summing to 2.0 min.", "r²SCAN single point, 3 runs (24 atoms, spin-polarised, light settings): from 11 s (100 k-points) to 26 s (144 k-points) on 16 vCPUs (AMD EPYC), summing to 59 s.", "r²SCAN relaxation (12 atoms, 243 k-points, 6 steps): 12 s on 16 vCPUs (AMD EPYC).", "r²SCAN single point with band energies (12 atoms, 243 k-points, bands at 142 k-points): 12 s on 16 vCPUs (AMD EPYC).", "Together these used 31 vCPU-minutes."]}}